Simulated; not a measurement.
{"formula": "Ti2WCo", "space_group": "P4/mmm", "property": "Bader charges", "method": {"name": "r²SCAN, with Bader's analysis of the density", "program": "our DFT code", "known_error": "In our tests on over 100 crystals, our DFT code's and VASP's mean charges of an element differed by 0.01 e in the median, and by about 0.3 e at most, in perchlorates, where our DFT code's match a calculation with all the electrons."}, "notes": ["A Bader charge is not an oxidation state: in a salt it's usually smaller, and in an alloy it also counts how the atoms share the space.", "Our own script averages the atoms' charges, and gives any maximum of the density on a bond between two like atoms of a non-metal or metalloid to those atoms.", "Electrons between the atoms, as in an electride, count as an atom's unless the density has a maximum there.", "The values leave out spin–orbit coupling.", "The remaining notes are on the crystal's structure and ground state.", "r²SCAN puts the magnetic metals Cr, Fe and Co too low in energy beside many of their compounds, so one that has been made can seem unstable, most of all where that element is among its competing phases.", "r²SCAN can give a metal moments that are too large, or that the real one lacks, and can choose the wrong order."], "caution": "The crystal's structure or ground state is in some doubt; see the notes after the results.", "structure": {"cell": {"a": 3.078, "c": 6.183}, "sites": [["Ti", "2g", 0, 0, 0.2601], ["W", "1c", 0.5, 0.5, 0], ["Co", "1d", 0.5, 0.5, 0.5]], "relaxed_in": "r²SCAN", "starting_structure": "a calculated one from the Alexandria database"}, "values": {"mean_charges_e": {"Ti": 1.23, "W": -1.25, "Co": -1.22}, "mean_basin_volumes_Å3": {"Ti": 10.0, "W": 21.4, "Co": 17.2}}, "ground_state": {"method": "r²SCAN", "program": "our DFT code", "energy_above_hull_meV_per_atom": 79, "magnetic_order": "antiferromagnetic", "kind_of_order_is_decided_in_this_method": false}, "notes_on_the_results": {"notes": ["The remaining notes are on the crystal's structure and ground state.", "The magnetic order is undecided, since the lowest states are too close to rank with confidence."]}, "run_times": {"this_property": ["Our DFT code, r²SCAN single point with Bader charges (8 atoms, 1,800 k-points, spin-polarised): 32 s on 16 vCPUs (AMD EPYC)."]}}